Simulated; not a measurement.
{"step": "Ru(C2H4)* → Ru* + C2H4*", "face": "Ru(10-15)", "about": "Part of a network of reactions for the thermal atomic layer deposition of Ru on itself. The slab was cut from the crystal at rev-vdW-DF2's lattice (a = 2.711, c = 4.276 Å), and is 7.2 Å thick, with its lowest 50% of atoms held. It has narrow (0001) terraces, between steps of both close-packed sorts. In rev-vdW-DF2's tests of this slab with Cl, CO and an adatom, a finer k-mesh than the energies' moved an energy of adsorption by up to 0.01 eV (0.6%), a wider cell (where the site was the same) by 0.01 eV (0.6%), and more held layers by 0.13 eV (7.0%), where the percentages are of those energies' mean size.", "method": "Plane-wave PAW DFT in our DFT code. rev-vdW-DF2 made the structures and vibrations, from starts that learned potentials proposed, and r²SCAN+rVV10, optB88-vdW and RPBE are single points on those structures. optB88-vdW is close kin to rev-vdW-DF2, so their agreement shows little, and RPBE has no dispersion, so it binds large fragments too weakly. A star marks what is adsorbed. Each fragment is alone in its cell on a clean face, where a film that grows is crowded and rough. Energies are electronic, with no zero-point energy unless they say so. The slab is Ru80, with its lowest 40 atoms held, in a cell of 1.35 nm² by 25 Å, with a dipole correction. Its k-mesh is 2×2 shifted for structures and 3×3 for energies, which are extrapolated from a Gaussian smearing of 0.2 eV. Each energy had a search for lower electronic states. rev-vdW-DF2's also tested for a magnet, and the other methods have spin only where it found one. Wavenumbers are with the slab held still, so by the reduced mass the stretch of a bond to one of its atoms is too low, by up to about half where that atom is much the lighter. Reactants and products are each at their lowest found, and apart, from runs that aren't among those timed here. Atoms count as bonded within 1.22 times the sum of their covalent radii plus 0.1 Å, and hollows of different stacking aren't told apart.", "search": "The learned potential PET-MAD began 32 scans, and refined the lowest, which it also tried at 24 other places. Another learned potential climbed from 32 copies of the lowest tops. DFT tried 3 of the lowest paths, and a lower one may exist. Moves between sites and conformers are taken to be faster than the step. One calculator jumped between all these structures, which is the likely cause of any warning on its trajectory's energy.", "known_errors": ["Against 15 barriers of small molecules on Ru, Rh, Ir and NiAl, derived from measurements (three are those of functionals that match molecular beams, one of them RPBE), the mean absolute error was 0.41 eV (46% of the mean size) in rev-vdW-DF2, 0.50 (55%) in r²SCAN+rVV10, 0.35 (39%) in optB88-vdW and 0.16 (18%) in RPBE. On average rev-vdW-DF2 put the 7 from the gas 0.56 eV (77%) too low, the 5 splittings on the surface 0.29 eV (31%) too low and the 3 recombinations 0.28 eV (22%) too high. In rev-vdW-DF2, 29 differences between them of over 0.2 eV (0.87 on average) were 58% off, and 86% had the right sign. So rev-vdW-DF2 missed our pass mark (0.2 eV and 25%, with differences under 50% off and 85% right in sign). RPBE met it. Trends between faces are barely tested. No measured case had a halogen, a precursor or a large ligand, or was on Mo or a silicide.", "In all 26 whole reactions that were checked against tabulated enthalpies (of metal halides, carbonyls and RuO₄), all four methods put the way from the gaseous precursor to the film too far uphill, by a mean 1.6 to 1.9 eV a molecule (47% to 57% of the mean size). Their spread doesn't show this error, and how it's shared among the steps is unknown.", "A random 162 steps were searched again on PET-MAD alone, about three times as hard and from another seed. In rev-vdW-DF2 its top was over 0.1 eV lower (about 14% of a typical barrier) in 24, and that much higher in 11. Only 10 of the lower ones were converged saddles that lead to the products, and those were at most 0.5 eV lower.", "As a test of the program alone, VASP made r²SCAN+rVV10 single points on the same structures for 1099 steps of smaller fragments without spin. Its barriers differed from our DFT code's by a mean 0.004 eV (0.6% of their mean size), and by at most 0.03."], "outcome": "In DFT a rough band between a minimum of the reactants and one of the products showed no saddle above both, so the top is the highest minimum on it.", "top_above_the_reactants_eV": {"r²SCAN+rVV10": 0.27, "optB88-vdW": 0.16, "RPBE": 0.24}, "reaction_energy_eV": {"rev-vdW-DF2": -0.06, "r²SCAN+rVV10": -0.01, "optB88-vdW": -0.1, "RPBE": -0.06, "range": "0.09 eV, of values near zero (0.09 eV without RPBE)", "signs": "too near zero to tell"}, "rates": {"about": "By transition-state theory, at kT/h over the highest in free energy of the top and the two sides, with no tunnelling, diffusion or count of equivalent paths. Where two fragments meet, a constant is per site, and is to be multiplied by both coverages. The adsorbate's atoms vibrate harmonically on a rigid slab, with imaginary modes and those under 50 cm⁻¹ raised to that, which understates the entropy of what is loosely bound.", "°C": [200, 300, 400], "forward": {"rev-vdW-DF2_zero_point_change_to_the_top_eV": 0.01, "rev-vdW-DF2_prefactor_over_the_top_at_300_°C_per_s": "2.0e+13", "log10_rate_constant_per_s": {"rev-vdW-DF2": [10.9, 11.4, 11.7], "r²SCAN+rVV10": [10.2, 10.8, 11.2], "optB88-vdW": [11.4, 11.8, 12.1], "RPBE": [10.5, 11.1, 11.5], "range": [1.2, 1.0, 0.9], "range_without_RPBE": [1.2, 1.0, 0.9]}}, "backward": {"rev-vdW-DF2_zero_point_change_to_the_top_eV": -0.01, "rev-vdW-DF2_prefactor_over_the_top_at_300_°C_per_s": "1.7e+13", "log10_rate_constant_per_s": {"rev-vdW-DF2": [10.4, 11.0, 11.4], "r²SCAN+rVV10": [10.2, 10.8, 11.3], "optB88-vdW": [10.4, 11.0, 11.4], "RPBE": [10.0, 10.6, 11.1], "range": [0.4, 0.4, 0.3], "range_without_RPBE": [0.2, 0.2, 0.1]}}}, "in_rev-vdW-DF2": {"apart": {"Ru(C2H4)*": "Ru to 5 Ru; C to 2 Ru", "Ru*": "Ru to 5 Ru", "C2H4*": "C to 1 Ru; C to 2 Ru"}, "along_the_path": {"before": {"eV_against_the_top_on_the_structures_mesh": -0.11, "parting_Ru1–C5_Å": 2.53, "bonded": "Ru to 5 Ru; C to 2 Ru; C to 1 Ru"}, "top": {"eV_against_the_top_on_the_structures_mesh": 0.0, "parting_Ru1–C5_Å": 3.36, "bonded": "Ru to 5 Ru; C to 2 Ru; C to 1 Ru"}, "after": {"eV_against_the_top_on_the_structures_mesh": 0.0, "parting_Ru1–C5_Å": 3.36, "bonded": "Ru to 5 Ru; C to 2 Ru; C to 1 Ru"}}, "at_the_top": {"bonds_to_the_slab_Å": {"Ru1–Ru(s)": [2.46, 2.49, 2.57, 2.59, 2.65], "C2–Ru(s)": [2.27, 2.27], "C5–Ru(s)": [2.17]}, "own_bonds_Å": {"C2–H3": 1.14, "C2–H4": 1.09, "C2–C5": 1.44, "C5–H6": 1.09, "C5–H7": 1.09}, "bader_charge_e": -0.3, "bader_charges_e": {"Ru1": -0.04, "C2": -0.24, "H3": 0.01, "H4": 0.05, "C5": -0.14, "H6": 0.02, "H7": 0.04}, "work_function_eV": {"clean": 4.87, "with_it": 4.54}, "d_band_centre_of_the_bonded_atoms_when_clean_eV": -1.43, "largest_move_of_a_slab_atom_Å": 0.12, "wavenumbers_cm-1": "45 117 130 138 179 190 342 397 610 742 845 860 997 1122 1162 1330 1421 2549 2996 3031 3079", "structure_Å": "Ru1 0.00 0.00 0.53; C2 2.22 -2.58 1.71; H3 2.98 -3.42 1.86; H4 1.20 -2.87 2.01; C5 2.70 -1.28 2.07; H6 2.06 -0.63 2.68; H7 3.77 -1.13 2.24; Ru(s) -0.17 1.38 -1.50; Ru(s) 0.15 -1.47 -1.48; Ru(s) -2.25 -0.29 -0.67; Ru(s) 2.00 1.52 -0.12; Ru(s) 2.30 -1.16 -0.06; Ru(s) 2.71 -3.84 -0.11"}}, "notes": ["Another path has a saddle in rev-vdW-DF2, at +0.36 eV from this top."], "run_times": ["a search for a fragment's poses with the learned potential PET-MAD (87 atoms): 803 s on 16 vCPUs (Intel Xeon).", "a search for a step's saddles with the learned potential PET-MAD (87 atoms): 1,960 s on 16 vCPUs (AMD EPYC).", "rev-vdW-DF2 search for a saddle and its ends in our DFT code, with the learned potential PET-MAD choosing the steps, 2 runs (87 atoms): 895 to 2,490 s each on 16 vCPUs (AMD EPYC).", "rev-vdW-DF2 relaxation of a slab in our DFT code (80 atoms): 45 s on 16 vCPUs (AMD EPYC).", "rev-vdW-DF2 single point on a slab in our DFT code, with a search for lower electronic states, 3 runs (80 to 87 atoms): 31 to 680 s each on 16 vCPUs (AMD EPYC).", "r²SCAN+rVV10 single point on a slab in our DFT code, with a search for lower electronic states, 2 runs (80 to 87 atoms): 170 to 350 s each on 16 vCPUs (AMD EPYC, Intel Xeon).", "optB88-vdW single point on a slab in our DFT code, with a search for lower electronic states, 2 runs (80 to 87 atoms): 45 to 76 s each on 16 vCPUs (AMD EPYC).", "RPBE single point on a slab in our DFT code, with a search for lower electronic states, 2 runs (80 to 87 atoms): 39 to 69 s each on 16 vCPUs (AMD EPYC).", "searches for saddles and their ends with a learned potential, and not DFT (87 atoms): 30 s on one shared H100.", "rev-vdW-DF2 force constants of an adsorbate by finite differences in our DFT code, 2 runs (87 atoms): 608 to 650 s each on 16 vCPUs (AMD EPYC, Intel Xeon)."]}